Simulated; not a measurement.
{"formula": "NH4Li2Be2F7", "space_group": "Pnma", "property": "effective masses", "method": {"name": "r²SCAN without spin–orbit coupling or phonons, as the bare bands' conductivity masses, averaged over each edge's carriers at 300 K", "program": "The DFT code and BoltzTraP2 26.3.1", "known_error": "We have no test on bands as narrow as its holes', whose masses depend strongly on the functional, and whose real carriers often hop as small polarons, while in our tests the electrons' masses of 12 semiconductors were 8% off HSE06's."}, "notes": ["A carrier's mass is the harmonic mean over directions.", "The distance to the next band is the least at one k-point, among the states within 0.1 eV of the edge.", "Coordinates of k are in the reciprocal axes of the conventional cell.", "The remaining notes are on the crystal's structure and ground state.", "The gap in r²SCAN is typically 20 to 30% too narrow, by our tests."], "structure": {"cell": {"a": 10.065, "b": 11.958, "c": 4.85}, "sites": [["Li", "8d", 0.1561, -0.0004, 0.1857], ["Be", "8d", 0.093, 0.1328, 0.6829], ["N", "4c", 0.3521, 0.25, 0.2377], ["H", "4c", 0.2506, 0.25, 0.2533], ["H", "4c", 0.3939, 0.25, 0.4303], ["H", "8d", 0.1165, 0.6814, 0.6302], ["F", "4c", 0.1487, 0.25, 0.7839], ["F", "8d", 0.0544, 0.6247, 0.2395], ["F", "8d", 0.1092, 0.1263, 0.3692], ["F", "8d", 0.1754, 0.0382, 0.8194]], "relaxed_in": "r²SCAN", "starting_structure": "a measured one from the Crystallography Open Database"}, "values": {"electron_mass_mₑ": 0.65, "electron_masses_by_direction_mₑ": {"along b": 0.64, "along c": 0.65, "along a": 0.67}, "electron_density_of_states_mass_mₑ": 0.65, "effective_density_of_conduction_states_at_300_K_per_cm3": 1.3e+19, "conduction_bottom_at": "Γ", "distance_to_the_next_conduction_band_eV": 0.77, "hole_mass_mₑ": 32, "hole_masses_by_direction_mₑ": {"along c": 25, "along a": 37, "along b": 39}, "hole_density_of_states_mass_mₑ": 30, "effective_density_of_valence_states_at_300_K_per_cm3": 4.2e+21, "valence_top_at": "zone-boundary point k = (0, 0.5, 0.5)", "distance_to_the_next_valence_band_eV": 0.0}, "ground_state": {"method": "r²SCAN", "program": "dft", "energy_above_hull_meV_per_atom": 0, "magnetic_order": "none"}, "notes_on_the_results": {"notes": ["The valence band comes within 0.02 eV of its top at Γ too.", "Two bands meet at the valence top, to within 5 meV."]}, "run_times": {"this_property": ["r²SCAN single point with band energies, 6 runs (64 atoms, 16 k-points): from 12 s (bands at 26 k-points) to 56 s (bands at 320 k-points) on 16 vCPUs (AMD EPYC), summing to 3.5 min.", "r²SCAN single point with band energies (64 atoms, 16 k-points, bands at 1 k-point): 23 s on 4 vCPUs (AMD EPYC).", "BoltzTraP2, band interpolation and Boltzmann transport (64 atoms, 26 bands, 264 irreducible k-points): 15 s on 4 vCPUs (AMD EPYC).", "Together these used 59 vCPU-minutes."]}}